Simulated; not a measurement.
{"defect": "interstitial Ge", "place": "1.1 Å into the Si from interface 1, the (001) interface of Si₀.₇₅Ge₀.₂₅ under Si", "stack": "Si₀.₇₅Ge₀.₂₅ on Si(001)", "series": ["interstitial Ge in a stack of Si₀.₇₅Ge₀.₂₅ on Si(001), by its depth at interface 1, the (001) interface of Si₀.₇₅Ge₀.₂₅ under Si"], "model": "The clean cell has 240 atoms and is 12.2 × 12.2 Å in the plane. It repeats 17 Å of Si₀.₇₅Ge₀.₂₅ and 16 Å of Si, with no vacuum. The cell is a coherent (001) superlattice of 17 Å of Si₀.₇₅Ge₀.₂₅ and 16 Å of Si, with Si's r²SCAN lattice constant in the plane (a = 5.444 Å). The Si₀.₇₅Ge₀.₂₅ is compressed by 0.9%. The alloy is quasi-random, with nearly its mean composition in each plane, and its band edges are those of a small cell that was chosen to match larger random ones'. It was built from the ideal lattices, and r²SCAN relaxed its atoms and, with the alloy ordered, its period.", "method": "Plane-wave PAW DFT in our DFT code, with waves that fade out about a cutoff of 510 eV and end at 561, the one k-point (¼, ¼, ¼) and 0.01 eV of Gaussian smearing. The meta-GGA r²SCAN and the screened hybrid HSE06 each relaxed all the atoms, at a fixed lattice. The learned potential PET-MAD, which knows no charge, relaxed 68 starts near this site and proposed 29 forms. Rough neutral single points, and then the relaxed states' orbitals, suggested which charges could be stable with the Fermi level between about -0.3 and 1.1 eV on HSE06's scale below. No charge past ±4 was tried, nor past ±2 in a cell that differs from the clean one only by an O atom or an added H. r²SCAN relaxed the likeliest forms, and some that were built by rule, with the charge +2, +1, 0, −1 or −2. In each charge that it held, it also relaxed any new form among the lowest two that another learned potential found from those forms and 32 or more distortions. That search had two rounds, whose starts and forms are counted together, repeats included. The second had more and other distortions, and handed up to twice as many forms to r²SCAN. HSE06 relaxed the lowest of them and further starts, with the charge +2, +1, 0, −1 or −2. Each charge's lowest state was then solved again, in every functional, with a free spin and a search for lower electronic states. A charge counts only if it stays at the defect. Its periodic images are removed by this study's own solution of Komsa and Pasquarello's model, with a Gaussian charge and a fitted dipole between layers of calculated permittivity, lined up at the far atoms. As a check, HSE06 relaxed each state again in a cell of twice the area, without that search. A layer's band edges are calculated apart, in the same functional on a k-mesh, and lined up by the potential at its inner atoms. They are the bulk material's, and lack a thin layer's confinement, though a monolayer's are those of the lone sheet. A crystal's have r²SCAN's shift from spin–orbit coupling, which nothing else has, and a glass's lie in the tails of its bands. No energy has vibrations or temperature.", "known_errors": "Against 10 measured levels of dangling bonds at Si and SiC under SiO₂, HSE06 was 0.58 eV off on average (28% of the gap). That failed our check, as it did no better between like cases than predicting no change. On Si its +1/0 levels were on average 0.31 eV too low (28%), and its 0/−1 levels 0.13 eV too high (12%). On SiC those of a C adatom over a second-layer C, which may not be the measured centre, were 2.01 eV too high (62%). Against 46 measured levels of main-group defects in bulk crystals, placed in the middle of such stacks' channels, HSE06 gave a value for 43, and was 0.13 eV off on average (7% of the gap). That missed our marks, but beat predicting no change between like cases. Against 24 measured levels of transition metals placed likewise, HSE06 was 0.18 eV off on average (13% of the gap). That passed our check. Against 7 measured valence offsets of heterojunctions, HSE06 was 0.12 eV off on average (23% of their size). That missed our marks, but beat predicting no change between like cases. HSE06's isotropic hyperfine couplings were a median of 22% from 9 measured ones. That missed our marks, but beat predicting no change between like cases. This stack's HSE06 barrier for holes from Si₀.₇₅Ge₀.₂₅ into Si, as a mean over its interfaces, is 0.04 eV (21%) over the median of 4 laboratories' measurements. A 4×4 k-mesh moved r²SCAN's formation energies of seven defects by up to 0.03 eV (about 1%) in a stack on Si that is 12 Å wide, and a Si vacancy's by 0.18 eV (about 5%) in one of 11 Å. The search for forms had one round unless the method says two, and it can miss a lower one, above all in a glass. After one round, a harder search put some charge over 0.1 eV lower in r²SCAN in 18 of 70 random defects, by 0.55 eV on average (19% of those formation energies) and up to 1.3. After two, a third round did so in 8 of 50 others, by 0.47 eV on average (23% of those formation energies) and up to 1.0. A state with fewer than two unpaired electrons had our DFT code's light search for lower electronic states, and its standard one lowered none of 180 such states. In 139 defects, VASP's r²SCAN levels on the same structures differed by 0.02 eV on average (0.8% of the first layer's HSE06 gap).", "notes": ["In HSE06 these atoms have left their sites in the clean stack, by up to 2.4 Å: in charge +2 and +1, Si140. The energies and levels of such a charge include that rearrangement.", "In HSE06's charge +2 and +1 the added atom has pushed one of the stack's own over 2 Å away. The place given is the added atom's, and the trap may lie several Å from it."], "conventions": "Edges, levels and orbitals count from each functional's own valence edge of Si₀.₇₅Ge₀.₂₅, where that layer comes nearest to the defect. A formation energy has the Fermi level there, and exchanges atoms with Ge. A solid element has its r²SCAN structure, a dense k-mesh, and no spin unless it's Cr, Mn, Fe, Co or Ni. Atoms keep their numbers in the clean stack. The near atoms' places count from the defect's centre, with z across the layers. Each is at its periodic image nearest that, so a bond may cross the cell's edge. An IAO charge is an atom's charge in our DFT code's intrinsic atomic orbitals. A distortion includes any shift of whole layers against each other, which so small a cell can exaggerate.", "band_edges_eV": {"HSE06": {"Si₀.₇₅Ge₀.₂₅": {"valence": 0.0, "conduction": 0.91}, "Si": {"valence": -0.26, "conduction": 0.86}}, "HISS": {"Si₀.₇₅Ge₀.₂₅": {"valence": 0.0, "conduction": 1.17}, "Si": {"valence": -0.28, "conduction": 1.12}}, "TASK": {"Si₀.₇₅Ge₀.₂₅": {"valence": 0.0, "conduction": 0.83}, "Si": {"valence": -0.25, "conduction": 0.75}}, "r²SCAN": {"Si₀.₇₅Ge₀.₂₅": {"valence": 0.0, "conduction": 0.57}, "Si": {"valence": -0.24, "conduction": 0.52}}, "G₀W₀ from HSE06, in the bulk crystal, on HSE06's scale, with no like correction to the defect's levels": {"known_error": "G₀W₀'s edges aren't shown to be better than the hybrids'. It has no vertex terms or vibrations, its gap of Si is 1.41 eV, or 26% over the 1.12 measured at room temperature, and a start from r²SCAN made seven crystals' gaps 6 to 15% narrower.", "Si₀.₇₅Ge₀.₂₅": {"valence": -0.55, "conduction": 0.62}, "Si": {"valence": -0.81, "conduction": 0.6}}}, "lowest held charges as the Fermi level rises through the gap of Si₀.₇₅Ge₀.₂₅": {"HSE06": ["+2", "0", "−1"], "HISS": ["+2", "0", "−1"], "TASK": ["+2", "0", "−1"], "r²SCAN": ["+2", "0", "−1"]}, "charge_transition_levels": [{"charges": "+2/+1", "eV": {"HSE06": 0.49, "HISS": 0.62, "TASK": 0.32, "r²SCAN": 0.24}, "against Si₀.₇₅Ge₀.₂₅": {"in the gap": ["HSE06", "HISS", "TASK", "r²SCAN"]}, "in_HSE06": {"both_charges_can_be_the_lowest": false, "mass_weighted_distortion_angstrom_root_u": 2.7, "note": "The two charges differ in their bonds, so the distortion and any relaxation energy include that rebonding, which may have a barrier.", "from the edges of Si₀.₇₅Ge₀.₂₅, eV": {"over_valence": 0.49, "under_conduction": 0.43}, "from the edges of Si, eV": {"over_valence": 0.75, "under_conduction": 0.38}, "at the fixed atoms of charge +1": {"vertical_level_eV": 0.18, "relaxation_energy_eV": 0.3}, "eV in a cell of twice the area": 0.5}}, {"charges": "+2/0", "eV": {"HSE06": 0.33, "HISS": 0.48, "TASK": 0.22, "r²SCAN": 0.18}, "against Si₀.₇₅Ge₀.₂₅": {"in the gap": ["HSE06", "HISS", "TASK", "r²SCAN"]}, "in_HSE06": {"both_charges_can_be_the_lowest": true, "mass_weighted_distortion_angstrom_root_u": 29.1, "note": "The two charges differ in their bonds, so the distortion and any relaxation energy include that rebonding, which may have a barrier.", "from the edges of Si₀.₇₅Ge₀.₂₅, eV": {"over_valence": 0.33, "under_conduction": 0.58}, "from the edges of Si, eV": {"over_valence": 0.6, "under_conduction": 0.53}, "eV in a cell of twice the area": 0.34}}, {"charges": "+1/0", "eV": {"HSE06": 0.18, "HISS": 0.34, "TASK": 0.12, "r²SCAN": 0.12}, "against Si₀.₇₅Ge₀.₂₅": {"in the gap": ["HSE06", "HISS", "TASK", "r²SCAN"]}, "in_HSE06": {"both_charges_can_be_the_lowest": false, "mass_weighted_distortion_angstrom_root_u": 29.9, "note": "The two charges differ in their bonds, so the distortion and any relaxation energy include that rebonding, which may have a barrier.", "from the edges of Si₀.₇₅Ge₀.₂₅, eV": {"over_valence": 0.18, "under_conduction": 0.73}, "from the edges of Si, eV": {"over_valence": 0.44, "under_conduction": 0.68}, "at the fixed atoms of charge 0": {"vertical_level_eV": -0.21, "relaxation_energy_eV": 0.39}, "eV in a cell of twice the area": 0.18}}, {"charges": "0/−1", "eV": {"HSE06": 0.83, "HISS": 1.07, "TASK": 0.69, "r²SCAN": 0.52}, "against Si₀.₇₅Ge₀.₂₅": {"in the gap": ["HSE06", "HISS", "TASK", "r²SCAN"]}, "in_HSE06": {"both_charges_can_be_the_lowest": true, "mass_weighted_distortion_angstrom_root_u": 12.3, "note": "The two charges differ in their bonds, so the distortion and any relaxation energy include that rebonding, which may have a barrier.", "from the edges of Si₀.₇₅Ge₀.₂₅, eV": {"over_valence": 0.83, "under_conduction": 0.08}, "from the edges of Si, eV": {"over_valence": 1.09, "under_conduction": 0.04}, "at the fixed atoms of charge −1": {"vertical_level_eV": 0.76, "relaxation_energy_eV": 0.07}, "eV in a cell of twice the area": 0.85}}], "U = E(q+1) + E(q−1) − 2E(q), in eV, by q": {"+1": {"HSE06": -0.3, "HISS": -0.29, "TASK": -0.2, "r²SCAN": -0.13}, "0": {"HSE06": 0.65, "HISS": 0.74, "TASK": 0.57, "r²SCAN": 0.41}}, "charge_states": [{"charge": "+2", "formation_energy_eV": {"HSE06": 3.39, "HISS": 3.52, "r²SCAN": 3.74}, "in_HSE06": {"net_spin_moment_mu_B": 0, "atoms": [{"atom": "Ge241", "bonds_angstrom": {"Si150": 2.395, "Si125": 2.403, "Si140": 2.475, "Si145": 2.477}, "bond_angles_degrees": [107.2, 108.2, 108.7, 108.7, 111.0, 113.1], "iao_charge": -0.06}, {"atom": "Si112", "bonds_angstrom": {"Si110": 2.344, "Si102": 2.351, "Si122": 2.355, "Si140": 2.358}, "bond_angles_degrees": [105.9, 107.4, 107.6, 111.3, 111.8, 112.4], "iao_charge": 0.01, "iao_charge_in_the_clean_stack": 0.0}, {"atom": "Si130", "bonds_angstrom": {"Si140": 2.468, "Si124": 2.477, "Si149": 2.478, "Si145": 2.482}, "bond_angles_degrees": [108.1, 108.6, 109.0, 109.0, 111.0, 111.1], "iao_charge": 0.3, "iao_charge_in_the_clean_stack": 0.02}, {"atom": "Ge120", "bonds_angstrom": {"Si109": 2.383, "Ge105": 2.441, "Si140": 2.466, "Si124": 2.476}, "bond_angles_degrees": [107.9, 108.0, 108.9, 109.6, 111.1, 111.5], "iao_charge": -0.04, "iao_charge_in_the_clean_stack": -0.07}, {"atom": "Si125", "bonds_angstrom": {"Si115": 2.342, "Si116": 2.351, "Si131": 2.353, "Ge241": 2.403}, "bond_angles_degrees": [105.9, 106.9, 110.3, 110.5, 110.8, 112.2], "iao_charge": 0.03, "iao_charge_in_the_clean_stack": 0.0}, {"atom": "Si140", "bonds_angstrom": {"Si112": 2.358, "Si132": 2.412, "Ge120": 2.466, "Si130": 2.468, "Ge241": 2.475}, "iao_charge": 0.05, "iao_charge_in_the_clean_stack": 0.0}, {"atom": "Si132", "bonds_angstrom": {"Si121": 2.355, "Si142": 2.356, "Si140": 2.412, "Si149": 2.425}, "bond_angles_degrees": [107.5, 107.8, 108.5, 109.1, 111.2, 112.7], "iao_charge": 0.02, "iao_charge_in_the_clean_stack": 0.0}, {"atom": "Si145", "bonds_angstrom": {"Si155": 2.362, "Si160": 2.417, "Si135": 2.417, "Ge241": 2.477, "Si130": 2.482}, "iao_charge": 0.04, "iao_charge_in_the_clean_stack": 0.0}], "new_bonds_angstrom": {"Si112–Si140": 2.36, "Ge120–Si140": 2.47, "Si124–Si130": 2.48, "Si125–Ge241": 2.4, "Si130–Si145": 2.48, "Si130–Si149": 2.48, "Si132–Si140": 2.41, "Si140–Ge241": 2.47, "Si145–Ge241": 2.48, "Si150–Ge241": 2.4}, "broken_bonds_angstrom": {"Si112–Si130": 4.82, "Ge120–Si130": 2.8, "Si125–Si140": 3.96, "Si130–Si132": 2.78, "Si140–Si145": 4.08, "Si140–Si150": 3.92}, "largest_move_of_a_host_atom_angstrom": {"within 5 Å": 2.43, "beyond": 0.12}, "included_correction_for_periodic_images_eV": 0.17, "near_atoms_angstrom": {"Si133": [1.05, 0.5, 0.89], "Si122": [1.67, -1.32, -0.47], "Si126": [0.42, 2.31, -0.48], "Si150": [-0.73, -0.1, 2.32], "Si112": [-0.1, -1.93, -1.91], "Ge241": [-2.58, -0.64, 0.9], "Si116": [-1.39, 1.71, -1.86], "Si140": [-1.89, -2.55, -0.52], "Si110": [-0.82, -0.12, -3.22], "Si125": [-3.25, 1.18, -0.52], "Si143": [2.86, 1.1, 2.28], "Si137": [2.25, -3.15, 0.89], "Si118": [3.48, -0.71, -1.85], "Si113": [2.25, 2.91, -1.83], "Si152": [-0.17, -1.94, 3.65], "Si136": [-0.16, 4.13, 0.91], "Si142": [0.45, -3.76, 2.29], "Si132": [-1.35, -4.41, 0.92], "Si131": [-3.84, 2.94, 0.92], "Si102": [0.44, -3.78, -3.25], "Si130": [-3.83, -3.16, 0.89], "Si145": [-4.5, -1.26, 2.35], "Ge120": [-3.82, -3.17, -1.91], "Si115": [-5.08, 0.55, -1.84], "Ge105": [-4.47, -1.26, -3.28], "Si121": [-0.76, 5.95, -0.46], "Si160": [-3.84, -3.16, 3.69], "Si135": [5.85, -1.92, 0.9], "Si155": [-5.09, 0.58, 3.7], "Si149": [-3.2, -5.06, 2.34], "Si109": [-3.18, -5.03, -3.26], "Si124": [-5.77, -3.8, -0.51]}}, "change of HSE06's formation energy in a cell of twice the area, eV": 0.01, "higher_forms_without_the_electronic_search": {"r²SCAN": [{"eV_higher": 0.05, "net_spin_moment_mu_B": 0, "new_bonds_angstrom": {"Si112–Ge241": 2.5, "Si116–Ge241": 2.5, "Si133–Ge241": 2.5, "Si140–Ge241": 2.5}}, {"eV_higher": 0.1, "net_spin_moment_mu_B": 0, "new_bonds_angstrom": {"Ge111–Ge241": 2.53, "Si116–Ge241": 2.51, "Si131–Ge241": 2.5, "Si136–Ge241": 2.5}}]}}, {"charge": "+1", "formation_energy_eV": {"HSE06": 3.87, "HISS": 4.14, "r²SCAN": 3.98}, "in_HSE06": {"net_spin_moment_mu_B": 1, "atoms": [{"atom": "Ge241", "bonds_angstrom": {"Si150": 2.391, "Si125": 2.397, "Si145": 2.423, "Si140": 2.426}, "bond_angles_degrees": [106.7, 108.5, 109.6, 109.7, 110.2, 112.2], "iao_charge": -0.07}, {"atom": "Si112", "bonds_angstrom": {"Si140": 2.343, "Si110": 2.344, "Si102": 2.348, "Si122": 2.356}, "bond_angles_degrees": [104.7, 106.4, 108.7, 111.8, 112.1, 112.7], "iao_charge": 0.0, "iao_charge_in_the_clean_stack": 0.0}, {"atom": "Si130", "bonds_angstrom": {"Si140": 2.418, "Si124": 2.425, "Si149": 2.428, "Si139": 2.522, "Si132": 2.529, "Ge120": 2.588}, "iao_charge": 0.07, "iao_charge_in_the_clean_stack": 0.02}, {"atom": "Si125", "bonds_angstrom": {"Si115": 2.346, "Si131": 2.349, "Si116": 2.349, "Ge241": 2.397}, "bond_angles_degrees": [106.7, 107.3, 109.8, 109.9, 110.5, 112.4], "iao_charge": 0.03, "iao_charge_in_the_clean_stack": 0.0}, {"atom": "Si140", "bonds_angstrom": {"Si112": 2.343, "Si130": 2.418, "Ge241": 2.426, "Si132": 2.451, "Ge120": 2.508}, "iao_charge": 0.07, "iao_charge_in_the_clean_stack": 0.0}, {"atom": "Si145", "bonds_angstrom": {"Si135": 2.375, "Si160": 2.377, "Si155": 2.387, "Ge241": 2.423}, "bond_angles_degrees": [106.7, 108.1, 108.4, 110.6, 111.0, 111.9], "iao_charge": 0.02, "iao_charge_in_the_clean_stack": 0.0}, {"atom": "Si150", "bonds_angstrom": {"Si156": 2.344, "Si152": 2.349, "Si133": 2.35, "Ge241": 2.391}, "bond_angles_degrees": [107.1, 107.5, 109.7, 110.0, 111.2, 111.2], "iao_charge": 0.02, "iao_charge_in_the_clean_stack": 0.0}], "new_bonds_angstrom": {"Si112–Si140": 2.34, "Ge120–Si140": 2.51, "Si124–Si130": 2.43, "Si125–Ge241": 2.4, "Si130–Si139": 2.52, "Si130–Si149": 2.43, "Si132–Si140": 2.45, "Si140–Ge241": 2.43, "Si145–Ge241": 2.42, "Si150–Ge241": 2.39}, "broken_bonds_angstrom": {"Si112–Si130": 4.73, "Si125–Si140": 3.91, "Si140–Si145": 3.96, "Si140–Si150": 3.86}, "largest_move_of_a_host_atom_angstrom": {"within 5 Å": 2.39, "beyond": 0.17}, "hirshfeld_spins": {"Si130": 0.2, "Si149": 0.06, "Si124": 0.05, "Si139": 0.05}, "hyperfine_couplings_MHz": [{"atom": "Si130", "isotope": "Si-29", "isotropic": -92.6, "principal_values": [-158.6, -59.7, -59.5]}, {"atom": "Si149", "isotope": "Si-29", "isotropic": -55.6, "principal_values": [-64.8, -51.5, -50.5]}, {"atom": "Si124", "isotope": "Si-29", "isotropic": -42.0, "principal_values": [-48.5, -39.0, -38.5]}, {"atom": "Si140", "isotope": "Si-29", "isotropic": -37.7, "principal_values": [-43.0, -35.3, -34.8]}], "localised_orbitals": [{"eV": 0.18, "spin": "up", "filling": 1.0, "share_on_the_near_atoms": 0.45, "largest_shares": {"Si130": 0.19, "Si149": 0.06, "Si124": 0.04, "Si139": 0.04}}], "included_correction_for_periodic_images_eV": 0.04, "near_atoms_angstrom": {"Si133": [1.05, 0.5, 0.9], "Si122": [1.67, -1.31, -0.47], "Si126": [0.42, 2.31, -0.47], "Si150": [-0.73, -0.09, 2.31], "Si112": [-0.08, -1.92, -1.92], "Ge241": [-2.59, -0.65, 0.91], "Si116": [-1.4, 1.72, -1.85], "Si140": [-1.86, -2.48, -0.51], "Si110": [-0.82, -0.11, -3.22], "Si125": [-3.24, 1.18, -0.5], "Si143": [2.87, 1.11, 2.28], "Si137": [2.24, -3.14, 0.9], "Si118": [3.48, -0.71, -1.85], "Si113": [2.25, 2.91, -1.82], "Si152": [-0.17, -1.94, 3.65], "Si136": [-0.16, 4.14, 0.91], "Si156": [-1.39, 1.71, 3.66], "Si132": [-1.37, -4.41, 0.92], "Si131": [-3.84, 2.95, 0.93], "Si102": [0.45, -3.78, -3.25], "Si130": [-3.72, -3.51, 0.65], "Si145": [-4.46, -1.37, 2.27], "Ge120": [-3.82, -3.16, -1.91], "Si115": [-5.08, 0.56, -1.82], "Si160": [-3.84, -3.17, 3.69], "Si135": [5.85, -1.92, 0.9], "Si155": [-5.06, 0.49, 3.64], "Si149": [-3.2, -5.08, 2.43], "Si124": [-5.83, -3.77, -0.51], "Si139": [-5.07, -5.62, 0.92]}}, "change of HSE06's formation energy in a cell of twice the area, eV": 0.02, "higher_forms_without_the_electronic_search": {"HSE06": [{"eV_higher": 0.04, "net_spin_moment_mu_B": 1, "new_bonds_angstrom": {"Ge111–Si125": 2.45, "Si115–Ge241": 2.39, "Si116–Ge241": 2.42, "Si121–Si125": 2.5, "Si125–Si129": 2.51, "Si125–Si136": 2.43, "Si125–Si141": 2.57, "Si131–Ge241": 2.43, "Si140–Ge241": 2.4}, "broken_bonds_angstrom": {"Si115–Si125": 4.83, "Si116–Si125": 2.8, "Si125–Si140": 4.87}}], "r²SCAN": [{"eV_higher": 0.05, "net_spin_moment_mu_B": 1, "new_bonds_angstrom": {"Ge111–Si125": 2.45, "Si115–Ge241": 2.39, "Si116–Ge241": 2.42, "Si121–Si125": 2.5, "Si125–Si129": 2.5, "Si125–Si136": 2.41, "Si125–Si141": 2.55, "Si131–Ge241": 2.42, "Si140–Ge241": 2.39}, "broken_bonds_angstrom": {"Si115–Si125": 4.84, "Si116–Si125": 2.81, "Si125–Si140": 4.87}}, {"eV_higher": 0.1, "net_spin_moment_mu_B": 1, "new_bonds_angstrom": {"Si112–Ge241": 2.47, "Si116–Ge241": 2.7, "Si122–Ge241": 2.6, "Si130–Ge241": 2.58, "Si133–Ge241": 2.46, "Si140–Ge241": 2.46, "Si150–Ge241": 2.62}}, {"eV_higher": 0.14, "net_spin_moment_mu_B": 1, "new_bonds_angstrom": {"Si125–Ge241": 2.62, "Si131–Ge241": 2.46, "Si140–Ge241": 2.46, "Si141–Ge241": 2.61, "Si150–Ge241": 2.6, "Si155–Ge241": 2.71, "Si156–Ge241": 2.46}}, {"eV_higher": 0.27, "net_spin_moment_mu_B": 1, "new_bonds_angstrom": {"Si125–Ge241": 2.73, "Si126–Ge241": 2.63, "Si133–Ge241": 2.42, "Si140–Ge241": 2.71, "Si150–Ge241": 2.37}, "broken_bonds_angstrom": {"Si133–Si150": 3.44}}]}}, {"charge": "0", "formation_energy_eV": {"HSE06": 4.05, "HISS": 4.47, "r²SCAN": 4.1}, "in_HSE06": {"net_spin_moment_mu_B": 0, "atoms": [{"atom": "Ge241", "bonds_angstrom": {"Si122": 2.376, "Si133": 2.463, "Si126": 2.55, "Si150": 2.566}, "bond_angles_degrees": [59.0, 59.5, 107.3, 112.4, 117.5, 118.8], "iao_charge": -0.09}, {"atom": "Si122", "bonds_angstrom": {"Si118": 2.332, "Si137": 2.335, "Si112": 2.361, "Ge241": 2.376}, "bond_angles_degrees": [74.7, 112.7, 113.6, 114.2, 116.7, 118.8], "iao_charge": -0.03, "iao_charge_in_the_clean_stack": 0.0}, {"atom": "Si133", "bonds_angstrom": {"Si143": 2.323, "Ge241": 2.463, "Si150": 2.478, "Si126": 2.489}, "bond_angles_degrees": [62.0, 62.6, 111.9, 112.1, 116.9, 117.9], "iao_charge": -0.06, "iao_charge_in_the_clean_stack": 0.0}], "new_bonds_angstrom": {"Si122–Ge241": 2.38, "Si126–Ge241": 2.55, "Si133–Ge241": 2.46, "Si150–Ge241": 2.57}, "broken_bonds_angstrom": {"Si122–Si133": 4.02}, "largest_move_of_a_host_atom_angstrom": {"within 5 Å": 1.4, "beyond": 0.16}, "included_correction_for_periodic_images_eV": 0.0, "near_atoms_angstrom": {"Ge241": [0.0, 0.0, 0.0], "Si122": [1.7, -1.53, -0.64], "Si133": [0.76, 1.57, 1.74], "Si126": [0.37, 2.46, -0.55], "Si150": [-0.93, -0.12, 2.39], "Si112": [-0.18, -2.1, -1.96], "Si140": [-2.65, -0.73, 0.88], "Si116": [-1.44, 1.66, -1.88], "Si130": [-1.97, -2.55, -0.47], "Si110": [-0.82, -0.19, -3.21], "Si125": [-3.25, 1.12, -0.46], "Si143": [2.96, 1.16, 2.37], "Si137": [2.25, -3.2, 0.9], "Si118": [3.51, -0.75, -1.89], "Si113": [2.28, 2.88, -1.83], "Si152": [-0.17, -1.95, 3.65], "Si136": [-0.18, 4.19, 0.95]}}, "change of HSE06's formation energy in a cell of twice the area, eV": 0.01, "higher_forms_without_the_electronic_search": {"HSE06": [{"eV_higher": 0.34, "net_spin_moment_mu_B": 0, "new_bonds_angstrom": {"Ge111–Si125": 2.43, "Si115–Ge241": 2.39, "Si116–Ge241": 2.41, "Si121–Si125": 2.36, "Si125–Si129": 2.37, "Si125–Si136": 2.42, "Si125–Si141": 2.45, "Si131–Ge241": 2.39, "Si140–Ge241": 2.39}, "broken_bonds_angstrom": {"Si115–Si125": 5.08, "Si116–Si125": 3.15, "Si125–Si140": 5.12}}], "r²SCAN": [{"eV_higher": 0.12, "net_spin_moment_mu_B": 0, "new_bonds_angstrom": {"Si110–Ge241": 2.57, "Si116–Ge241": 2.45, "Si125–Ge241": 2.37, "Si126–Ge241": 2.54}, "broken_bonds_angstrom": {"Si116–Si125": 4.01}}, {"eV_higher": 0.16, "net_spin_moment_mu_B": 0, "new_bonds_angstrom": {"Ge111–Si125": 2.43, "Si115–Ge241": 2.38, "Si116–Ge241": 2.4, "Si121–Si125": 2.36, "Si125–Si129": 2.36, "Si125–Si136": 2.39, "Si125–Si141": 2.42, "Si131–Ge241": 2.38, "Si140–Ge241": 2.39}, "broken_bonds_angstrom": {"Si115–Si125": 5.13, "Si116–Si125": 3.25, "Si125–Si140": 5.15}}, {"eV_higher": 0.31, "net_spin_moment_mu_B": 0, "new_bonds_angstrom": {"Si112–Ge241": 2.45, "Si122–Ge241": 2.43, "Si130–Ge241": 2.41, "Si133–Ge241": 2.43, "Si140–Ge241": 2.43, "Si150–Ge241": 2.43}}, {"eV_higher": 0.34, "net_spin_moment_mu_B": 0, "new_bonds_angstrom": {"Si126–Ge241": 2.42, "Si133–Ge241": 2.43, "Si136–Ge241": 2.42, "Si141–Ge241": 2.42, "Si150–Ge241": 2.42, "Si156–Ge241": 2.43}}]}}, {"charge": "−1", "formation_energy_eV": {"HSE06": 4.88, "HISS": 5.55, "r²SCAN": 4.62}, "in_HSE06": {"net_spin_moment_mu_B": 1, "atoms": [{"atom": "Ge241", "bonds_angstrom": {"Si150": 2.344, "Si133": 2.509, "Si126": 2.517, "Si122": 2.524}, "bond_angles_degrees": [58.7, 59.0, 105.7, 112.3, 118.6, 119.4], "iao_charge": -0.19}, {"atom": "Si133", "bonds_angstrom": {"Si143": 2.298, "Si122": 2.468, "Si126": 2.474, "Ge241": 2.509}, "bond_angles_degrees": [60.7, 60.9, 108.8, 110.5, 117.9, 117.9], "iao_charge": -0.13, "iao_charge_in_the_clean_stack": 0.0}, {"atom": "Si150", "bonds_angstrom": {"Si156": 2.328, "Si152": 2.329, "Ge241": 2.344, "Si140": 2.362}, "bond_angles_degrees": [73.4, 113.2, 113.5, 114.2, 117.8, 118.1], "iao_charge": -0.02, "iao_charge_in_the_clean_stack": 0.0}], "new_bonds_angstrom": {"Si122–Ge241": 2.52, "Si126–Ge241": 2.52, "Si133–Ge241": 2.51, "Si150–Ge241": 2.34}, "broken_bonds_angstrom": {"Si133–Si150": 4.03}, "largest_move_of_a_host_atom_angstrom": {"within 5 Å": 1.41, "beyond": 0.13}, "hirshfeld_spins": {"Ge241": 0.12, "Si133": 0.11, "Si116": 0.03, "Si126": 0.03}, "hyperfine_couplings_MHz": [{"atom": "Si116", "isotope": "Si-29", "isotropic": -97.7, "principal_values": [-102.9, -95.8, -94.6]}, {"atom": "Si112", "isotope": "Si-29", "isotropic": -86.4, "principal_values": [-90.9, -84.7, -83.6]}, {"atom": "Si133", "isotope": "Si-29", "isotropic": -16.8, "principal_values": [-52.2, 0.6, 1.3]}, {"atom": "Si126", "isotope": "Si-29", "isotropic": 21.6, "principal_values": [20.3, 21.3, 23.1]}], "localised_orbitals": [{"eV": 0.77, "spin": "up", "filling": 1.0, "share_on_the_near_atoms": 0.47, "largest_shares": {"Ge241": 0.1, "Si133": 0.1, "Si126": 0.03, "Si122": 0.03}}], "included_correction_for_periodic_images_eV": 0.04, "near_atoms_angstrom": {"Ge241": [-0.18, 0.09, 0.25], "Si122": [1.7, -1.4, -0.56], "Si133": [2.2, 0.88, 0.22], "Si126": [0.41, 2.4, -0.55], "Si150": [-1.0, -0.18, 2.43], "Si112": [-0.2, -1.97, -1.86], "Si116": [-1.43, 1.7, -1.86], "Si140": [-2.76, -0.76, 0.97], "Si130": [-1.99, -2.53, -0.41], "Si110": [-0.82, -0.14, -3.2], "Si125": [-3.23, 1.09, -0.45], "Si137": [2.22, -3.16, 0.92], "Si143": [2.99, 1.14, 2.36], "Si118": [3.52, -0.73, -1.88], "Si113": [2.29, 2.92, -1.84], "Si152": [-0.21, -1.98, 3.68], "Si136": [-0.15, 4.15, 0.92], "Si156": [-1.43, 1.74, 3.68]}}, "change of HSE06's formation energy in a cell of twice the area, eV": 0.03, "higher_forms_without_the_electronic_search": {"r²SCAN": [{"eV_higher": 0.03, "net_spin_moment_mu_B": 1, "new_bonds_angstrom": {"Si133–Ge241": 2.34, "Si140–Ge241": 2.51, "Si150–Ge241": 2.48, "Si156–Ge241": 2.52}, "broken_bonds_angstrom": {"Si133–Si150": 4.02}}]}}], "charges_tried_and_not_held": {"HSE06": {"−2": "an electron lay in the stack's own empty states, wholly or in part"}, "r²SCAN": {"−2": "an electron lay in the stack's own empty states, wholly or in part"}}, "agreement_of_the_functionals": {"formation_energies_of_one_sign": "4 of 4"}, "run_times": ["r²SCAN relaxation in our DFT code (240 atoms): 38 s on 16 vCPUs (AMD EPYC).", "search of the defect's forms with the learned potential PET-MAD, 2 runs (241 atoms): 190 to 361 s each on 16 vCPUs (AMD EPYC, Intel Xeon).", "r²SCAN single point with a search for lower states in our DFT code (240 atoms): 121 s on 16 vCPUs (AMD EPYC).", "r²SCAN rough single points on the proposed forms in our DFT code, 8 runs (241 atoms): 66 to 178 s each on 16 vCPUs (AMD EPYC 9755, Intel Xeon 6975P-C).", "r²SCAN relaxation in our DFT code, 39 runs (240 to 241 atoms): 9 to 17 s each on one H100.", "relaxations with a learned potential, and not DFT, 7 runs (241 atoms): 6 to 14 s each on one shared H100.", "r²SCAN single point with a search for lower states in our DFT code, 6 runs (241 atoms): 11 to 20 s each on one H100.", "HSE06 relaxation in our DFT code, 2 runs (240 to 480 atoms): 15 to 34 s each on one H200.", "HSE06 single point with a search for lower states in our DFT code (240 atoms): 36 s on one H200.", "HSE06 relaxation in our DFT code, 13 runs (241 to 481 atoms): 15 to 93 s each on one H100.", "HSE06 single point with a search for lower states in our DFT code, 7 runs (241 atoms): 37 to 52 s each on one H100.", "HISS single point with a search for lower states in our DFT code, 4 runs (241 atoms): 50 to 54 s each on one H100.", "HISS single point with a search for lower states in our DFT code (240 atoms): 59 s on one H200.", "TASK single point with a search for lower states in our DFT code, 4 runs (241 atoms): 12 to 24 s each on one H100.", "TASK single point with a search for lower states in our DFT code (240 atoms): 140 s on 16 vCPUs (AMD EPYC)."]}